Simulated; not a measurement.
{"formula": "Cs2Ag2NpTe4", "space_group": "C2/m", "property": "Bader charges", "method": {"name": "r²SCAN+rVV10, with Bader's analysis of the density", "program": "our DFT code", "known_error": "In our tests on over 100 crystals, our DFT code's and VASP's mean charges of an element differed by 0.01 e in the median, and by about 0.3 e at most, in perchlorates, where our DFT code's match a calculation with all the electrons."}, "notes": ["Sites are numbered by element in the order of the structure's list, and are given only where an element's atoms differ by 0.05 e or more.", "A Bader charge is not an oxidation state: in a salt it's usually smaller, and in an alloy it also counts how the atoms share the space.", "Our own script averages the atoms' charges, and gives any maximum of the density on a bond between two like atoms of a non-metal or metalloid to those atoms.", "The values leave out spin–orbit coupling.", "The remaining notes are on the crystal's structure and ground state.", "A partly filled 5f shell has several states in r²SCAN, and a calculation can end in one that is up to 0.1 eV per atom above the lowest, with another gap and another ranking of the magnetic orders.", "The ground state's moments on neptunium are the spins alone, without the orbital moments that spin–orbit coupling brings. The real moments on neptunium, and their order, may be quite different, or they may vanish.", "r²SCAN+rVV10 can choose the wrong magnetic order, or give one to a crystal that really has none."], "caution": "The crystal's structure or ground state is in some doubt; see the notes after the results.", "values": {"mean_charges_e": {"Cs": 0.76, "Ag": 0.1, "Np": 1.71, "Te": -0.86}, "charges_of_unlike_sites_e": {"Te1": -0.74, "Te2": -0.97}, "mean_basin_volumes_Å3": {"Cs": 38.7, "Ag": 22.2, "Np": 22.4, "Te": 42.5}}, "structure": {"cell": {"a": 16.447, "b": 4.526, "c": 8.935, "beta": 108.75}, "sites": [["Cs", "4i", 0.1341, 0, 0.5678], ["Ag", "4i", 0.3165, 0, 0.0158], ["Np", "2a", 0, 0, 0], ["Te", "4i", 0.1921, 0, 0.1813], ["Te", "4i", 0.4852, 0, 0.2277]], "relaxed_in": "r²SCAN+rVV10", "starting_structure": "a calculated one from the Alexandria database"}, "ground_state": {"method": "r²SCAN+rVV10", "program": "our DFT code", "energy_above_hull_meV_per_atom": 0, "magnetic_order": "antiferromagnetic"}, "notes_on_the_results": {"notes": ["The remaining notes are on the crystal's structure and ground state.", "The ground state's band edges weren't searched for again with spin–orbit coupling, so its gap with that may be too wide.", "In r²SCAN+rVV10, a gap as narrow as this crystal's is often half the real one, or less."]}, "run_times": {"this_property": ["Our DFT code, r²SCAN+rVV10 single point with Bader charges (18 atoms, 64 k-points, spin-polarised): 14 min on 32 vCPUs (Intel Xeon)."]}}